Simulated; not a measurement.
{"formula": "Cr2Pt8P", "space_group": "P4/mmm", "property": "relaxed structure and formation energy", "method": {"name": "r²SCAN", "program": "our DFT code", "known_error": "On magnetic metals in our tests, it missed measured formation enthalpies by 0.08 eV per atom and volumes by 2% on average. Its competing phases and elements may have used any of our builds. Put on one zero, their energies agreed within 0.13 meV per atom in nine of ten, but about one magnetic run in fifty ended in another state."}, "notes": ["A learned potential took the relaxation's first steps, and DFT finished it. No distortion of lower symmetry was looked for, except any that an order of spins or orbitals brings, so the crystal may be unstable against one.", "The values with spin–orbit coupling rest on a further run, with no atom moved and the spins started along c. All the others leave it out. In our tests on six compounds, our DFT code and VASP differed by 0.01 eV per atom on average in the coupling's effect on the formation energy.", "The hull is built from a list of measured and predicted phases of these elements, in the same method. Most of those were relaxed by a learned potential and then loosely by DFT, which in a few left the potential's cell as it was.", "In our tests the cohesive energies of 22 transition metals missed by 0.4 eV per atom on average, and a compound carries its elements' errors in proportion.", "The states at the Fermi level are averaged over about 0.1 eV.", "A label such as Pt1 counts that element's sites, in the structure's order.", "Our list of phases has no other structure of this formula, so none was compared.", "r²SCAN puts the magnetic metals Cr, Fe and Co too low in energy beside many of their compounds, so one that has been made can seem unstable, most of all where that element is among its competing phases. In our tests, the formation energies of CoSb, Co₂P, Zr₂Co, HfCo₂, FeGe, FeSi and Cr₃Si lay about 0.1 to 0.2 eV per atom above measured ones, but those of Pt's alloys with Cr or Fe (CrPt₃, FePt, FePt₃ and Fe₃Pt) lay about as far below.", "r²SCAN can give a metal moments that are too large, or that the real one lacks, and can choose the wrong order."], "structure": {"cell": {"a": 3.898, "c": 10.838}, "sites": [["Cr", "2g", 0, 0, 0.3227], ["Pt", "2e", 0, 0.5, 0.5], ["Pt", "2h", 0.5, 0.5, 0.319], ["Pt", "4i", 0, 0.5, 0.1344], ["P", "1c", 0.5, 0.5, 0]], "relaxed_in": "r²SCAN", "before_relaxation": {"source": "a guess, made by putting other elements into another crystal's structure, and relaxing or resizing it with learned potentials", "space_group": "P4/mmm", "cell": {"a": 3.906, "c": 10.807}, "sites": [["Cr", "2g", 0, 0, 0.3199], ["Pt", "2e", 0, 0.5, 0.5], ["Pt", "2h", 0.5, 0.5, 0.3199], ["Pt", "4i", 0, 0.5, 0.1344], ["P", "1c", 0.5, 0.5, 0]]}}, "values": {"formation_energy_eV_per_atom": -0.392, "energy_above_hull_meV_per_atom": 0, "cohesive_energy_eV_per_atom": 5.47, "band_gap_eV": 0.0, "states_at_fermi_level_per_eV_per_atom": 0.9, "unenhanced_sommerfeld_coefficient_mJ_per_K2_per_mol_of_atoms": 2.13, "density_g_per_cm3": 17.1, "volume_Å3_per_atom": 14.97, "magnetic_order": "ferromagnetic", "kind_of_order_is_decided_in_this_method": true, "net_moment_μB_per_formula_unit": 6.14, "formation_energy_with_spin_orbit_eV_per_atom": -0.369, "band_gap_with_spin_orbit_eV": 0.0, "states_at_fermi_level_with_spin_orbit_per_eV_per_atom": 0.82, "dimensions_of_bonding": 3, "is_polar": false, "nearest_neighbours_Å": {"Pt–P": 2.43, "Cr–Pt": 2.74}, "neighbours": {"Cr": "12 Pt (4 at 2.74, 4 at 2.76 and 4 at 2.82 Å) [cuboctahedron]", "Pt1": "4 Cr at 2.74 Å and 8 Pt at 2.76 Å [cuboctahedron]", "Pt2": "4 Cr at 2.76 Å and 8 Pt (4 at 2.76 and 4 at 2.79 Å) [cuboctahedron]", "Pt3": "2 P at 2.43 Å (106° apart), 7 Pt (4 at 2.76, 2 at 2.79 and 1 at 2.91 Å) and 2 Cr at 2.82 Å", "P": "8 Pt at 2.43 Å [PPt₈ cube]"}, "shortest_distances_of_other_pairs_Å": {"Cr–Cr": 3.84}, "lowest_mixture_of_other_formulas": [{"formula": "CrPt5P", "space_group": "P4/mmm", "share_of_atoms": 0.636, "formation_energy_eV_per_atom": -0.422, "structure_is_from": "OQMD"}, {"formula": "CrPt3", "space_group": "Pm-3m", "share_of_atoms": 0.364, "formation_energy_eV_per_atom": -0.334, "structure_is_from": "the Materials Project"}], "energy_above_that_mixture_meV_per_atom": -2}, "notes_on_the_results": {"notes": ["The formation energy is relative to antiferromagnetic bcc Cr, fcc Pt and black P (measured enthalpies usually start from red P or else from white P, which lies higher).", "The relaxed crystal is itself among the listed phases, one built by analogy with a form of Pt₈In₂As."]}, "run_times": {"relaxation_and_ground_state": ["The learned potential PET-OMat, first guess at the structure, which DFT may not use (11 atoms): 8 s on 4 vCPUs (AMD EPYC).", "Our DFT code, r²SCAN single point, 6 runs (11 atoms, spin-polarised): from 15 s (64 k-points) to 29 s (294 k-points, light settings) on 4 vCPUs (AMD EPYC), summing to 2.1 min.", "Our DFT code, r²SCAN single point, 16 runs (spin-polarised): from 11 s (11 atoms, 648 k-points) to 1.9 min (44 atoms, 168 k-points) on 16 vCPUs (AMD EPYC), summing to 7.5 min.", "Our DFT code, r²SCAN relaxation, 4 runs (spin-polarised): from 16 s (11 atoms, 256 k-points, 5 steps) to 80 s (44 atoms, 60 k-points, 4 steps) on 16 vCPUs (AMD EPYC), summing to 2.6 min.", "Our DFT code, r²SCAN single point with band energies (11 atoms, 648 k-points, bands at 149 k-points, spin-polarised): 26 s on 16 vCPUs (AMD EPYC).", "Our DFT code, r²SCAN single point with density of states (11 atoms, 128 k-points, 1,024-point k-mesh for the density of states, spin-polarised): 15 s on 16 vCPUs (AMD EPYC).", "Our DFT code, r²SCAN+SOC single point with density of states (11 atoms, 128 k-points, 1,024-point k-mesh for the density of states): 37 s on 16 vCPUs (AMD EPYC).", "Together these used 3.2 vCPU-hours."]}}